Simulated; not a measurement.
{"formula": "KMnThS3", "space_group": "Cmcm", "property": "band gap", "method": {"name": "HSE06, without phonons or spin–orbit coupling", "program": "dft", "known_error": "In our tests HSE06 and r²SCAN disagreed on which magnets are half-metals, as on Co₂MnSi and Co₂FeSi, and we have no test of one spin's gap against measurement."}, "notes": ["HSE06 exaggerates a metal's splitting of the spins, and can make a half-metal of one that really has no such gap, or no moments.", "The calculation keeps the crystal's symmetry, so it could miss a gap that needs orbitals or charges to order, or atoms to pair.", "The remaining notes are on the crystal's structure and ground state.", "Without a U, r²SCAN+rVV10 can turn an insulating sulfide or selenide with moments into a metal, as r²SCAN did GaV₄S₈ in our tests, though most such metals had no gap in HSE06 either.", "r²SCAN+rVV10 can give a metal moments that are too large, or that the real one lacks, and can choose the wrong order."], "caution": "The crystal's structure or ground state is in some doubt; see the notes after the results.", "structure": {"cell": {"a": 4.12, "b": 13.706, "c": 10.705}, "sites": [["K", "4c", 0, 0.2595, 0.25], ["Mn", "4c", 0, 0.5324, 0.25], ["Th", "4a", 0, 0, 0], ["S", "4c", 0, 0.9386, 0.25], ["S", "8f", 0, 0.3702, 0.5672]], "relaxed_in": "r²SCAN+rVV10", "starting_structure": "a calculated one from the Alexandria database"}, "values": {"band_gap_eV": 0.0, "gap_of_one_spin_eV": 2.97}, "ground_state": {"method": "r²SCAN+rVV10", "program": "dft", "energy_above_hull_meV_per_atom": 82, "band_gap_eV": 0.0, "band_gap_with_spin_orbit_eV": 0.0, "magnetic_order": "ferromagnetic", "kind_of_order_is_decided_in_this_method": false}, "notes_on_the_results": {"notes": ["The valence and conduction bands overlap, by at least 0.65 eV.", "It is a half-metal in HSE06: the majority spin has a gap of 2.97 eV, with the Fermi level about 2.7 eV above the gap's lower edge.", "In r²SCAN+rVV10 it is a half-metal too.", "The remaining notes are on the crystal's structure and ground state.", "The magnetic order is undecided, since the lowest states are too close to rank with confidence."]}, "run_times": {"this_property": ["HSE06 single point with band energies (12 atoms, 81 k-points, bands at 10 k-points, spin-polarised): 50 s on 16 vCPUs (AMD EPYC).", "HSE06 single point with band energies (12 atoms, 81 k-points, bands at 10 k-points, spin-polarised): 92 s on 32 vCPUs (Intel Xeon).", "PBEsol+U single point, 2 runs (12 atoms, 12 k-points, spin-polarised): 9 s each on 4 vCPUs (Intel Xeon).", "PBEsol+U search for the lowest filling of the orbitals (12 atoms, 12 k-points, spin-polarised, light settings): 8 s on 4 vCPUs (Intel Xeon).", "Together these used 64 vCPU-minutes."]}}